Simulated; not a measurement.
{"formula": "GeSb2Te4", "space_group": "R-3m", "property": "large polarons", "method": {"name": "r²SCAN+rVV10, by Fröhlich's model and Feynman's solution of it, from the band masses, the Born charges and the vibrations at Γ, with the response to a field in r²SCAN", "program": "dft", "known_error": "In our tests on six simple semiconductors and halides, the electrons' coupling lay within 20% of the value that follows from measurements in five (listed by Devreese, arXiv:cond-mat/0004497) and was half of it in CuCl (whose measured phonon we took from memory), and holes, edges of d or f bands and compounds of Pb, Bi or Po weren't tested."}, "notes": ["Spin–orbit coupling is left out. Where the edge is made of the p, d or f levels of Sb or Te, it can change a mass severalfold, and the other values change with the mass.", "Masses are in electron masses, at the polar phonons' energy from each band edge, and α is the Fröhlich coupling. The model leaves out short-range forces, which can trap a carrier whatever its α.", "Here k is in the reciprocal vectors of the cell that is given.", "The remaining notes are on the crystal's structure and ground state.", "Without spin–orbit coupling, a narrow gap in r²SCAN+rVV10 of a compound of Sb, Te, Hg or Tl can be too wide as well as too narrow.", "With spin–orbit coupling a gap in r²SCAN+rVV10 is usually too narrow, so it needn't be nearer the real one than the gap without."], "caution": "Some of these results are doubtful; see the notes after them.", "structure": {"cell": {"a": 4.26, "c": 41.376}, "sites": [["Ge", "3a", 0, 0, 0], ["Sb", "6c", 0, 0, 0.4224], ["Te", "6c", 0, 0, 0.1302], ["Te", "6c", 0, 0, 0.2928]], "relaxed_in": "r²SCAN+rVV10", "starting_structure": "a calculated one from the Alexandria database"}, "values": {"electron_frohlich_coupling": null, "electron_polaron_binding_meV": null, "electron_polaron_mass_m_e": null, "hole_frohlich_coupling": 0.221, "hole_polaron_binding_meV": 2.9, "hole_polaron_mass_m_e": 0.069, "mean_longitudinal_polar_phonon_meV": 14}, "ground_state": {"method": "r²SCAN+rVV10", "program": "dft", "energy_above_hull_meV_per_atom": 8, "magnetic_order": "none"}, "notes_on_the_results": {"notes": ["ε∞ is 43.21 and ε₀ is too large to be sure of, and 1/ε∞ − 1/ε₀, as a mean over directions, is 0.0231. The longitudinal polar modes that screen most lie between 9 and 19 meV.", "Electrons, at a point near k = (0, 0.06, 0.33): the conductivity mass is 0.10, and α uses ⟨√m⟩² = 0.11. Summed over the polar modes, α is 0.25, and with a mean phonon of 14 meV the length √(ħ/2mω) is 50.6 Å. The polaron is bound by 3.4 meV, and its mass is 0.11. By direction and band, the masses run from about 0.061 to 0.20 or more, so one mass stands for them only roughly. None of these numbers for the electrons counts as a value, since in r²SCAN+rVV10 another valley, or a flat stretch of the band, lies within 0.05 eV of their edge, and the model leaves that out.", "Holes, at the zone-boundary point k = (0, 0, 1.5): the conductivity mass is 0.066, and α uses ⟨√m⟩² = 0.078. Summed over the polar modes, α is 0.22, and with a mean phonon of 13 meV the length √(ħ/2mω) is 61.0 Å. The polaron is bound by 2.9 meV, and its mass is 0.069. With the band's anisotropy, the coupling is taken to add to the polaron's mass as α = 0.25 would in a round band. By direction and band, the masses run from about 0.046 to 0.35 or more, so one mass stands for them only roughly.", "The lowest vibration at Γ, at 14 cm⁻¹, is too near zero to tell whether the crystal would distort.", "With so narrow a calculated gap, ε∞ and a light band's mass can be far off, and the polarons' values with them.", "Spin–orbit coupling closes the gap in r²SCAN+rVV10, so these values, which leave it out, may be far off."]}, "run_times": {"this_property": ["r²SCAN+rVV10 finite-difference Γ-point phonons with their ground state, 2 runs (7 atoms): 2.6 min (784 k-points) and 4.6 min (196 k-points) on 16 vCPUs.", "r²SCAN DFPT permittivity and Born charges with their ground state (7 atoms, 196 k-points, 7,488-point k-mesh for the field's response in a reduced basis): 34 min on 32 vCPUs (Intel Xeon).", "r²SCAN+rVV10 single point with band energies (7 atoms, 121 k-points, bands at 197 k-points): 10 s on 16 vCPUs (AMD EPYC).", "r²SCAN+rVV10 single point with band energies, 6 runs (7 atoms, 121 k-points): from 8 s (bands at 16 k-points) to 30 s (bands at 56 k-points) on 4 vCPUs, summing to 1.9 min.", "Together these used 20 vCPU-hours."]}}